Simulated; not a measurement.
{"formula": "AgScZrS4", "space_group": "Imma", "property": "band gap under pressure", "method": {"name": "r²SCAN, from cells of slightly less and more volume with the shape and atoms relaxed, at 0 K", "program": "dft", "known_error": "In our tests of r²SCAN on nine mostly stiff crystals without moments, the gap's dE/d ln V was on average 1.0 eV from the measured one and its dE/dP 7 meV per GPa, though a soft crystal's error per GPa can be many times that."}, "notes": ["The remaining notes are on the crystal's structure and ground state.", "r²SCAN puts Cu's and Ag's filled d levels too high, so such a compound's gap is typically 0.6 to 1.1 eV too narrow, and can close."], "structure": {"cell": {"a": 7.589, "b": 7.593, "c": 10.738}, "sites": [["Ag", "4e", 0, 0.25, 0.6203], ["Sc", "4a", 0, 0, 0], ["Zr", "4c", 0.25, 0.25, 0.25], ["S", "8h", 0, 0.019, 0.2426], ["S", "8i", 0.2299, 0.25, 0.0121]], "relaxed_in": "r²SCAN", "starting_structure": "a calculated one from the Alexandria database"}, "values": {"gap_slope_with_pressure_meV_per_GPa": -32.1, "gap_slope_with_log_volume_eV": 2.41, "least_direct_gap_slope_with_log_volume_eV": 2.41, "hydrostatic_bulk_modulus_GPa": 75.1}, "ground_state": {"method": "r²SCAN", "program": "dft", "energy_above_hull_meV_per_atom": 0, "band_gap_eV": 0.83, "magnetic_order": "none"}, "notes_on_the_results": {"notes": ["With 2% less and more volume (steps of 0.02 in ln V), and the shape and atoms relaxed, the pressure changes by +1.58 and −1.43 GPa, which is a bulk modulus of 75.1 GPa. Each 1% of volume changes a by 0.30%, b by 0.36% and c by 0.34%.", "The r²SCAN gap changes by −49 meV when squeezed and by +47 meV when stretched, so dE/d ln V is 2.41 eV and dE/dP is −32.1 meV per GPa.", "The gap stays direct, so the least direct gap has nearly the same slope."]}, "run_times": {"this_property": ["r²SCAN relaxation in a fixed cell, 6 runs (14 atoms, 5×5×5 k-mesh): from 10 s (2 steps) to 15 s (4 steps) on 16 vCPUs (AMD EPYC), summing to 73 s.", "r²SCAN single point with band energies, 3 runs (14 atoms): from 16 s (4×4×4 k-mesh, bands at 18 k-points) to 20 s (72 k-points, bands at 37 k-points) on 4 vCPUs (AMD EPYC), summing to 54 s.", "Together these used 23 vCPU-minutes."]}}